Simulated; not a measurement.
{"formula": "Tl4SiS4", "space_group": "Cc", "property": "doping limits", "method": {"name": "r²SCAN+rVV10 supercells of the charged native defects, at one k-point, corrected for their size, and set against HSE06's band edges", "program": "VASP 6.6.1, with our DFT code for the band edges and the permittivity, and pydefect 0.10.1 for the correction", "known_error": "Where two crystals' limits differed by 0.75 eV or more, the one with the lower value had reached the higher measured carrier density in 26 of 26 p-type pairs, mostly against three oxides, and 36 of 47 n-type ones, and in wide gaps the limits can be too hopeful by 0.7 eV or more."}, "notes": ["A limit is the Fermi level at which the first of these native defects costs nothing, and says nothing of whether a dopant dissolves or is shallow.", "The remaining notes are on the crystal's structure and ground state.", "The gap in r²SCAN+rVV10 is typically 20 to 30% too narrow, by our tests.", "With spin–orbit coupling a gap in r²SCAN+rVV10 is usually too narrow, so it needn't be nearer the real one than the gap without."], "structure": {"cell": {"a": 12.526, "b": 11.184, "c": 7.513, "beta": 112.79}, "sites": [["Tl", "4a", 0, -0.0022, 0], ["Tl", "4a", 0.0902, 0.2909, 0.4738], ["Tl", "4a", 0.1625, 0.374, 0.9953], ["Tl", "4a", 0.2967, 0.1133, 0.9042], ["Si", "4a", 0.3731, 0.2102, 0.4487], ["S", "4a", 0.2066, 0.1475, 0.2644], ["S", "4a", 0.3523, 0.3484, 0.6271], ["S", "4a", 0.456, 0.2779, 0.2709], ["S", "4a", 0.4693, 0.0641, 0.6211]], "relaxed_in": "r²SCAN+rVV10", "starting_structure": "a calculated one from the Materials Project"}, "values": {"host_band_gap_eV": 2.44, "p_type_limit_above_valence_band_eV": null, "n_type_limit_below_conduction_band_eV": null, "growth_for_these_limits": "the best for each doping"}, "ground_state": {"method": "r²SCAN+rVV10", "program": "our DFT code", "energy_above_hull_meV_per_atom": 0, "magnetic_order": "none"}, "notes_on_the_results": {"notes": ["The limits are from vacancies of Tl, Si and S; the vacancy of a whole SiS₄ group; interstitial Tl, Si and S; the antisites Tl on Si, Tl on S, Si on Tl, Si on S, S on Tl and S on Si. Of the sites of Tl and S, only three each were calculated. Net charges are in brackets, with any spin. The elements' usual charges are no guide here, so each is taken with its electrons paired at growing charges of both signs, up to one that is too great for it, and beyond 4 only as far as its ions' full charges lead. Unpaired electrons are tried where one of those states has a level for them. A listed state needn't be the defect's stable one anywhere in the gap, and at a high charge may include carriers that the host traps beside it. A defect that rebuilds its bonds in a way that wasn't calculated may cost less, which would make a limit too hopeful. No group was calculated as an interstitial. The supercell has 54 atoms, and its images lie 11.2 Å apart. There, at one mean-value k-point, away from Γ, VASP relaxed 259 defect structures with PBEsol, and then, with r²SCAN+rVV10, each defect's best at each charge that it held. A relaxation stops, often at its first step in the second functional, once it is predicted to gain under 4 meV more in the first or 8 meV in the second, and that gain is counted. One that runs out of steps may have up to 50 meV left. The size correction (after Kumagai and Oba) uses a static permittivity of 20 to 35 by axis.", "Aligned by the mean electrostatic potential, HSE06's valence-band top lies 0.21 eV below r²SCAN+rVV10's, and its conduction-band bottom 0.12 eV above r²SCAN+rVV10's, whose gap is 2.11 eV with the supercell's settings. These values leave out spin–orbit coupling, which narrows the ground state's gap by 0.27 eV. HSE06 can make a gap this wide too narrow, and both limits too hopeful. In our tests the limits were up to 0.7 eV too hopeful in main-group oxides and nitrides, and the gaps fell shortest in salts, while those of titanates and a tantalate were about right. The chemical potentials are bounded by the crystal's competing phases, calculated in our DFT code with r²SCAN+rVV10 at 0 K. Any lower form of its own formula is ignored.", "p-type limit: not settled, since the whole cell rearranged around one form of interstitial Si (4+), one form of Tl on S (3+) and one form of Si on Tl (3+), which might pin first. The structures that did settle put it at 0.11 eV or more, counted from the valence-band top into the gap. With the Fermi level at that value, the Si vacancy (2+), interstitial Tl (+) and interstitial S (2+) cost nothing. This is with chemical potentials, counted from the elements at 0 K, of −0.72 eV for Tl, −2.54 eV for Si and −0.06 eV for S, in equilibrium with solid Tl₂SiS₃ from the Materials Project.", "In that growth, with the Fermi level at the valence-band top, the formation energies, in the order in which the donors would pin it, are −0.21 eV for the Si vacancy (2+), −0.11 eV for interstitial Tl (+), −0.21 eV for interstitial S (2+), −0.40 eV for interstitial S (4+), −0.13 eV for interstitial S (3+, spin 1/2), −0.02 eV for the SiS₄ vacancy (4+), 0.17 eV for Tl on S (3+), 0.15 eV for the S vacancy (2+), 0.11 eV for S on Tl (+), 0.22 eV for S on Si (2+), 0.50 eV for the Si vacancy (4+), 0.49 eV for interstitial Tl (3+), 0.17 eV for interstitial S (+, spin 1/2), 1.26 eV for interstitial Si (4+), 1.33 eV for the SiS₄ vacancy (3+, spin 1/2), 1.67 eV for interstitial Si (3+, spin 1/2), 1.29 eV for Tl on S (2+, spin 1/2), 2.04 eV for Si on Tl (3+), 1.49 eV for Si on Tl (2+, spin 1/2), 0.82 eV for the Si vacancy (+, spin 1/2), 3.52 eV for Si on S (4+), 1.83 eV for interstitial Si (2+), 0.96 eV for Tl on Si (+), 1.20 eV for the Tl vacancy (+), 3.83 eV for Si on S (3+, spin 1/2), 1.29 eV for S on Si (+, spin 1/2), 2.77 eV for the SiS₄ vacancy (2+), 1.54 eV for the S vacancy (+, spin 1/2), 4.00 eV for Si on S (2+), 2.05 eV for Si on Tl (+), 2.21 eV for Tl on S (+), 3.87 eV for interstitial Si (+, spin 1/2), 4.52 eV for the SiS₄ vacancy (+, spin 1/2) and 4.97 eV for Si on S (+, spin 1/2). Where a defect costs more at a greater charge, by these energies it never takes that charge with the Fermi level in the gap. For a lower form of Si on S (4+) and Si on S (6+) there is only a rough estimate from PBEsol, by which each would pin the Fermi level later. Around the Si vacancy (2+), one S atom nearby moves 2.0 Å, into the empty site, and then has 3 S at 2.06 Å.", "n-type limit: not settled, since the whole cell rearranged around the Tl vacancy (3−), which might pin first. The structures that did settle put it at 0.62 eV or more, counted from the conduction-band bottom into the gap. With the Fermi level at that value, the Tl vacancy (−) costs nothing. This is with chemical potentials, counted from the elements at 0 K, of 0.00 eV for Tl, 0.00 eV for Si and −1.41 eV for S, in equilibrium with elemental Si and elemental Tl.", "In that growth, with the Fermi level at the conduction-band bottom, the formation energies, in the order in which the acceptors would pin it, are −0.62 eV for the Tl vacancy (−), −1.20 eV for S on Tl (3−), −0.57 eV for interstitial S (2−), −0.66 eV for the Si vacancy (4−), −0.46 eV for Tl on Si (3−), 0.05 eV for the S vacancy (4−), 0.19 eV for the S vacancy (3−, spin 1/2), 0.14 eV for Si on S (2−), 0.32 eV for Tl on S (3−), 0.25 eV for interstitial Si (2−), 0.34 eV for the S vacancy (2−), 0.60 eV for Tl on Si (2−, spin 1/2), 1.05 eV for the Si vacancy (3−, spin 1/2), 0.74 eV for Tl on S (2−, spin 1/2), 1.43 eV for the Si vacancy (2−), 0.73 eV for the S vacancy (−, spin 1/2), 2.32 eV for S on Si (3−, spin 1/2), 1.06 eV for interstitial S (−, spin 1/2), 1.08 eV for Si on S (−, spin 1/2), 1.09 eV for Tl on S (−), 1.11 eV for interstitial Si (−, spin 1/2), 1.24 eV for S on Tl (−), 1.25 eV for Tl on Si (−), 2.78 eV for S on Si (2−), 1.45 eV for Si on Tl (−), 3.15 eV for the Si vacancy (−, spin 1/2) and 4.19 eV for S on Si (−, spin 1/2). For the SiS₄ vacancy (2−), the SiS₄ vacancy (4−), interstitial Tl (−), interstitial Tl (3−), interstitial Si (4−), interstitial S (4−), a lower form of Si on Tl (−), Si on Tl (3−), Si on S (4−), S on Tl (5−), S on Tl (2−), S on Si (4−) and S on Si (6−) there is only a rough estimate from PBEsol, by which each would pin the Fermi level later. Around the Tl vacancy (−), its 5 nearest S (at first 2.97 to 3.48 Å away) move by up to 0.5 Å outwards and 0.3 Å inwards, and its nearest Tl (at first 3.45 Å away) moves about 0.3 Å inwards.", "The Tl vacancy (3+), the Si vacancy (3+), the S vacancy (4+), the S vacancy (3+), interstitial Tl (2+), Tl on Si (3+), Tl on S (5+), S on Tl (3+), S on Tl (2+) and S on Si (4+) are left out, since each doesn't hold that charge here, and takes electrons from the valence band or from distant atoms. Whether a defect holds a charge was tested only in PBEsol or r²SCAN, so a state that is left out might be held with the Fermi level between r²SCAN's band edge and HSE06's. A hole or an electron in a wide orbital that is made of a band's own states is taken to move with that band's edge from r²SCAN to HSE06. The formation energies above include that change, which is 0.43 eV for the Tl vacancy (+), 0.43 eV for the Si vacancy (4+), 0.43 eV for interstitial Tl (3+), 0.12 eV for interstitial Si (+, spin 1/2) and 0.21 eV for the Si vacancy (3−, spin 1/2)."]}, "run_times": {"this_property": ["Our DFT code, r²SCAN single point (18 atoms, 24 k-points): 22 s on 4 vCPUs (AMD EPYC).", "Our DFT code, r²SCAN single point (18 atoms, 80 k-points): 15 s on 16 vCPUs (AMD EPYC).", "Our DFT code, r²SCAN single point with band energies, 3 runs (18 atoms, 24 k-points): from 13 s (bands at 27 k-points) to 25 s (bands at 68 k-points) on 16 vCPUs (AMD EPYC), summing to 58 s.", "Our DFT code, HSE06 single point with band energies (18 atoms, 3×3×3 k-mesh, bands at 3 k-points): 2.0 min on 16 vCPUs (AMD EPYC).", "Our DFT code, r²SCAN single point with band energies (18 atoms, 36 k-points, bands at 4 k-points): 28 s on 4 vCPUs (Intel Xeon).", "Our DFT code, r²SCAN DFPT Γ-point phonons, permittivity and Born charges with their ground state (18 atoms, 36 k-points, further k-points of its own for the field's response): 93 s on 16 vCPUs (Intel Xeon).", "Our DFT code, r²SCAN DFPT Γ-point phonons with their ground state (18 atoms, 120 k-points): 92 s on 16 vCPUs (AMD EPYC).", "pydefect, finite-size charge corrections, 322 runs: 2 to 4 s each on 4 vCPUs, summing to 12 min.", "Our DFT code, r²SCAN DFPT permittivity and Born charges with their ground state (18 atoms, 36 k-points, further k-points of its own for the field's response): 52 s on 16 vCPUs (AMD EPYC).", "Our DFT code, RPA@r²SCAN dielectric matrix at one q-point with its ground state (18 atoms, 1 k-point, 2,024 empty bands, 150 eV screening cutoff): 66 s on 16 vCPUs (Intel Xeon).", "Our DFT code, DD-RSH-CAM single point (18 atoms, 3×3×3 k-mesh): 4.0 min on 16 vCPUs (Intel Xeon).", "Our DFT code, DD-RSH-CAM's screened stand-in single point with band energies (18 atoms, 3×3×3 k-mesh, bands at 3 k-points): 10 min on 16 vCPUs (Intel Xeon).", "Its runs, timed or not, include those on the perfect crystal, and any on an element, but not those behind its hull of competing phases."]}}